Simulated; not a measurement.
{"formula": "CmP3O9", "space_group": "C222_1", "property": "electric field gradients and quadrupole couplings", "method": {"name": "r²SCAN", "program": "dft", "known_error": "In our tests on 74 crystals, none a known magnet or with a U, 83 quadrupole couplings lay typically 10% from the measured ones, but small ones can be far off, and in four salts with nearly degenerate d orbitals Fe's Mössbauer splittings were mostly 1.6 to 3 times too large."}, "notes": ["The gradients are for atoms at rest. Vzz is the tensor's principal value of largest size. A coupling is the size of eQVzz/h, for the isotope's tabulated quadrupole moment Q (Stone, IAEA, INDC(NDS)-0833, 2021). A site's number counts its element's sites in the structure's order.", "Spin–orbit coupling is left out, which can move the gradients at and beside Cm. In our tests it moved some heavy elements' by next to nothing, and Bi's in Bi₂Se₃ by over half.", "The gradients are those of the magnetic state, whose order, uneven filling of the orbitals or slight distortion can give a site a gradient or an asymmetry that the structure's symmetry forbids. Where it makes a site's atoms differ, the largest is given. An NQR line leaves out the hyperfine field of that order, which would split it.", "The remaining notes are on the crystal's structure and ground state.", "Nearly all the compounds of Cm from which the hull is built are copies of like elements' compounds, so a missing competing phase is likelier than usual.", "The gap in r²SCAN is typically 20 to 30% too narrow, by our tests.", "With spin–orbit coupling a gap in r²SCAN is usually too narrow, so it needn't be nearer the real one than the gap without.", "r²SCAN can choose the wrong magnetic order, or give one to a crystal that really has none."], "caution": "Some of these results are doubtful; see the notes after them.", "values": {"sites": {"Cm": {"Vzz_1e21_V_per_m2": null}, "P1": {"Vzz_1e21_V_per_m2": -4.97, "asymmetry": 0.93}, "P2": {"Vzz_1e21_V_per_m2": -8.0, "asymmetry": 0.6}, "O1": {"Vzz_1e21_V_per_m2": 13.7, "asymmetry": 0.34, "Vzz_axis": "along c", "isotope": "17O", "quadrupole_coupling_size_MHz": 8.48, "highest_NQR_line_MHz": 2.49}, "O2": {"Vzz_1e21_V_per_m2": 9.07, "asymmetry": 0.25, "Vzz_axis": "towards a neighbouring P", "isotope": "17O", "quadrupole_coupling_size_MHz": 5.62, "highest_NQR_line_MHz": 1.66}, "O3": {"Vzz_1e21_V_per_m2": 14.2, "asymmetry": 0.3, "Vzz_axis": "at 20° to its shortest bond (to P)", "isotope": "17O", "quadrupole_coupling_size_MHz": 8.78, "highest_NQR_line_MHz": 2.59}, "O4": {"Vzz_1e21_V_per_m2": 8.91, "asymmetry": 0.32, "Vzz_axis": "towards a neighbouring P", "isotope": "17O", "quadrupole_coupling_size_MHz": 5.52, "highest_NQR_line_MHz": 1.62}, "O5": {"Vzz_1e21_V_per_m2": 8.82, "asymmetry": 0.17, "Vzz_axis": "towards a neighbouring P", "isotope": "17O", "quadrupole_coupling_size_MHz": 5.46, "highest_NQR_line_MHz": 1.63}}}, "structure": {"cell": {"a": 8.543, "b": 11.172, "c": 7.292}, "sites": [["Cm", "4a", 0.1242, 0, 0], ["P", "4a", 0.7483, 0, 0], ["P", "8c", 0.0105, 0.3251, 0.454], ["O", "4b", 0, 0.3762, 0.25], ["O", "8c", 0.0195, 0.1948, 0.0397], ["O", "8c", 0.1378, 0.3909, 0.9552], ["O", "8c", 0.1538, 0.0205, 0.6686], ["O", "8c", 0.1557, 0.373, 0.5376]], "relaxed_in": "r²SCAN", "starting_structure": "a guess, made by putting other elements into another crystal's structure, with its cell estimated from like compounds, by learned potentials and a fit to DFT's volumes"}, "ground_state": {"method": "r²SCAN", "program": "dft", "energy_above_hull_meV_per_atom": 0, "magnetic_order": "antiferromagnetic"}, "notes_on_the_results": {"notes": ["In 10²¹ V/m², Vzz comes out as −26.1 (asymmetry 0.92) at Cm. That isn't given as a value, since the f shell may be partly filled, and this calculation can't be relied on for which of its orbitals are filled.", "By Löwdin's projections, O1's p orbital along the axis of Vzz holds 1.49 electrons, and the two across it 1.82 each on average; O2's p orbital along the axis of Vzz holds 1.55 electrons, and the two across it 1.77 each on average; O3's p orbital along the axis of Vzz holds 1.47 electrons, and the two across it 1.81 each on average. These counts move charge from anions to cations, so they compare only between sites with like neighbours, and to about 0.03 electron. In our tests such counts followed large changes of a gradient, but not always those of about 10%.", "Where the asymmetry is near 1, Vzz's sign and axis say little."]}, "run_times": {"this_property": ["r²SCAN single point with electric field gradients (26 atoms, 128 k-points, spin-polarised): 36 s on 16 vCPUs (AMD EPYC).", "r²SCAN single point (26 atoms, 128 k-points, spin-polarised): 1.9 min on 16 vCPUs (Intel Xeon).", "Together these used 39 vCPU-minutes."]}}